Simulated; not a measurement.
{"formula": "BaNiCuGa", "space_group": "R3m", "property": "plasma frequency and Fermi velocity", "method": {"name": "r²SCAN", "program": "The DFT code and BoltzTraP2 26.3.1", "known_error": "In our tests on 28 metals, its plasma frequencies missed the measured ones by 13% in the median and were mostly too high, most of all in the magnets Fe and FeSn, at 1.7 and 2.6 times the measured."}, "notes": ["BoltzTraP2 interpolated the bands from 765 irreducible k-points. The sums over the Fermi surface are at 300 K, without spin–orbit coupling. The plasma frequency is Drude's, unscreened. All electrons are taken to have one mean free path λ, which isn't calculated. Correlations that make electrons heavier are left out."], "structure": {"cell": {"a": 4.233, "c": 16.716}, "sites": [["Ba", "3a", 0, 0, 0], ["Ni", "3a", 0, 0, 0.1837], ["Cu", "3a", 0, 0, 0.8155], ["Ga", "3a", 0, 0, 0.5066]], "relaxed_in": "r²SCAN", "starting_structure": "a calculated one from the Alexandria database"}, "values": {"plasma_frequency_eV": 4.8, "rms_fermi_velocity_1e5_m_per_s": 5.17, "resistivity_times_mean_free_path_1e-16_ohm_m2": 12.6, "lowest_plasma_frequency_eV": 2.42, "highest_plasma_frequency_eV": 5.63, "resistivity_times_mean_free_path_along_best_axis_1e-16_ohm_m2": 9.6, "resistivity_times_mean_free_path_along_worst_axis_1e-16_ohm_m2": 33.4}, "ground_state": {"method": "r²SCAN", "program": "dft", "energy_above_hull_meV_per_atom": 11, "magnetic_order": "none"}, "notes_on_the_results": {"notes": ["The plasma frequency is 5.63 eV in the ab plane and 2.42 along c, with a root mean square of 4.80. On their own k-mesh, these sums have 0.72 states per eV and atom at the Fermi level.", "The resistivity times λ is 9.60 × 10⁻¹⁶ Ω m² in the ab plane and 33.4 along c, with a harmonic mean of 12.6."]}, "run_times": {"this_property": ["r²SCAN single point with band energies, 4 runs (4 atoms, 675 k-points): from 17 s (bands at 111 k-points) to 30 s (bands at 320 k-points) on 4 vCPUs (AMD EPYC), summing to 91 s.", "r²SCAN single point with band energies (4 atoms, 675 k-points, bands at 765 k-points): 9 s on 16 vCPUs (AMD EPYC).", "BoltzTraP2, band interpolation and Boltzmann transport, 3 runs (4 atoms, 3 bands): from 7 s (264 irreducible k-points) to 8 s (111 irreducible k-points) on 4 vCPUs (AMD EPYC), summing to 22 s.", "Together these used 9.9 vCPU-minutes."]}}